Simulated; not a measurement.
{"formula": "La3Fe2", "space_group": "C2/m", "property": "magnetic moments under pressure", "method": {"name": "r²SCAN, from cells of slightly less and more volume with the shape and atoms relaxed, at 0 K", "program": "dft", "known_error": "In our tests of r²SCAN on three strongly magnetic metals, the net moment's fall with pressure was within 12% of the measured one in two of them, but three times too small in YFe₂, and in 29 crystals whose d ln m/d ln V was 1 or more, another meta-GGA found no magnetic order in half, and typically differed by a factor of two in the rest."}, "notes": ["The remaining notes are on the crystal's structure and ground state.", "r²SCAN puts the magnetic metals Cr, Fe and Co too low in energy beside many of their compounds, so one that has been made can seem unstable, most of all where that element is among its competing phases.", "r²SCAN can give a metal moments that are too large, or that the real one lacks, and can choose the wrong order."], "structure": {"cell": {"a": 14.143, "b": 4.064, "c": 10.519, "beta": 112.18}, "sites": [["La", "4i", 0.1128, 0, 0.172], ["La", "4i", 0.3659, 0, 0.1284], ["La", "4i", 0.3644, 0, 0.501], ["Fe", "4i", 0.0388, 0, 0.6296], ["Fe", "4i", 0.2207, 0, 0.7334]], "relaxed_in": "r²SCAN", "starting_structure": "a guess, made by putting other elements into a known structure and scaling its cell"}, "values": {"log_moment_slope_with_log_volume": 0.69, "hydrostatic_bulk_modulus_GPa": 29.8}, "ground_state": {"method": "r²SCAN", "program": "dft", "energy_above_hull_meV_per_atom": 214, "magnetic_order": "antiferromagnetic"}, "notes_on_the_results": {"notes": ["With 2% less and more volume (steps of 0.02 in ln V), and the shape and atoms relaxed, in the same magnetic order, the pressure changes by +0.61 and −0.58 GPa, which is a bulk modulus of 29.8 GPa. Each 1% of volume changes a by 0.30%, b by 0.39% and c by 0.33%, and the angles too.", "The integral of the spin density's size, which is 1.59 μB per atom, changes by −1.42% when squeezed and by +1.32% when stretched, so d ln m/d ln V is 0.69."]}, "run_times": {"this_property": ["r²SCAN relaxation in a fixed cell, 9 runs (20 atoms, 192 k-points, spin-polarised): from 2.7 min (1 step) to 7.4 min (4 steps) on 16 vCPUs (Intel Xeon), summing to 49 min."]}}